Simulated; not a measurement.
{"formula": "Cs2NiTe2", "space_group": "Immm", "property": "effective masses", "method": {"name": "r²SCAN+rVV10 without spin–orbit coupling or phonons, as the bare bands' conductivity masses, averaged over each edge's carriers at 300 K", "program": "The DFT code and BoltzTraP2 26.3.1", "known_error": "We have no test on the edges of a gap that may lie between d levels, whose masses depend strongly on the functional."}, "notes": ["A carrier's mass is the harmonic mean over directions.", "The distance to the next band is the least at one k-point, among the states within 0.1 eV of the edge.", "Spin–orbit coupling on its heavy atoms can change the masses markedly.", "Coordinates of k are in the reciprocal axes of the conventional cell.", "The remaining notes are on the crystal's structure and ground state.", "Without spin–orbit coupling, a narrow gap in r²SCAN+rVV10 of a compound of Sb, Te, Hg or Tl can be too wide as well as too narrow."], "caution": "Some of these results are doubtful; see the notes after them.", "values": {"electron_mass_mₑ": 1.0, "electron_masses_by_direction_mₑ": {"along a": 0.62, "along b": 0.85, "along c": 5.2}, "electron_density_of_states_mass_mₑ": 3.0, "effective_density_of_conduction_states_at_300_K_per_cm3": 1.3e+20, "conduction_bottom_at": "near k = (0.27, 0.52, 0)", "distance_to_the_next_conduction_band_eV": 1.49, "hole_mass_mₑ": 2.0, "hole_masses_by_direction_mₑ": {"along b": 1.4, "along a": 1.6, "along c": 5.5}, "hole_density_of_states_mass_mₑ": 2.5, "effective_density_of_valence_states_at_300_K_per_cm3": 9.7e+19, "valence_top_at": "Γ", "distance_to_the_next_valence_band_eV": 0.34}, "structure": {"cell": {"a": 3.883, "b": 8.309, "c": 11.204}, "sites": [["Cs", "4i", 0, 0, 0.3053], ["Ni", "2b", 0, 0.5, 0.5], ["Te", "4g", 0, 0.1983, 0]], "relaxed_in": "r²SCAN+rVV10", "starting_structure": "a calculated one from the Alexandria database"}, "ground_state": {"method": "r²SCAN+rVV10", "program": "dft", "energy_above_hull_meV_per_atom": 59, "magnetic_order": "none"}, "notes_on_the_results": {"notes": ["The gap of these bands, 0.75 eV, is well under HSE06's with spin–orbit coupling, 1.48, but HSE06 can overstate the gaps of such compounds, so either may be the nearer."]}, "run_times": {"this_property": ["r²SCAN+rVV10 single point with band energies, 2 runs (5 atoms, 135 k-points): 8 s (bands at 1 k-point) and 14 s (bands at 54 k-points) on 4 vCPUs (Intel Xeon).", "r²SCAN+rVV10 single point with band energies, 4 runs (5 atoms, 135 k-points): from 12 s (bands at 286 k-points) to 17 s (bands at 320 k-points) on 16 vCPUs (Intel Xeon), summing to 61 s.", "BoltzTraP2, band interpolation and Boltzmann transport (5 atoms, 3 bands, 551 irreducible k-points): 5 s on 4 vCPUs (AMD EPYC).", "Together these used 18 vCPU-minutes."]}}